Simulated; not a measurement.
{"material": "amorphous Si₆₀Ca₄₀ oxynitride with 19% N", "family": "silicate glasses and oxynitrides", "design": {"base": "Si", "second": "Ca", "second_percent": 40, "third": null, "third_percent": 0, "fourth": null, "fourth_percent": 0, "nitrogen": 19}, "nominal_atomic_percent": {"Ca": 16.25, "N": 11.28, "O": 48.09, "Si": 24.38}, "method": "One cell of this glass, which learned potentials quenched from the melt and DFT then relaxed. One cell's values scatter about the glass's. Springs kept the hot anions from pairing. So fast a quench leaves more disorder than a real glass has, and the composition may really crystallise or unmix. VASP then calculated the cells in r²SCAN+rVV10 at one k-point, without spin. A cell counts as relaxed if no force is over 0.15 eV/Å. A learned potential proposes how the ions follow a strain or a field, and directions in which it slides are pinned. That can leave one cell's modulus a fifth too high. The moduli are Voigt's averages, an upper bound. Neighbours are counted within 1.32 times the cation's usual distance to its three nearest anions, and their means are over the cations. The mean bond length averages each kind of bond's median. The formation energy is from the elements' crystals and molecules, whose runs had their own cutoff and k-meshes, with no correction. The electrons' responses are plain r²SCAN's. The spectrum is of independent electrons on a finer mesh, with the empty bands raised by HSE06's shift. Tauc's line is fitted where α is 30,000 to 200,000 per cm, and no gap is given where it ends well below the cells' lowest transitions. The index is at 633 nm, from ε∞ in a finite field, with that spectrum's dispersion.", "check_against_measurements": {"summary": "Against measurements on dense films and bulk glasses of oxides and oxynitrides, this method's mean error, and its root-mean-square error in a change, were: density 1% low and 5% (45 cases); Young's modulus 18% low and 21% (29 cases); index 1% high and 3% (34 cases); dielectric constant κ 3% low and 37% (76 cases); Tauc gap 13% low and 23% (31 cases, and 1 with no value). Over amorphous materials of all sorts, they were 1% high and 2% for 50 bond lengths, and 1% high and 13% for 53 coordination numbers. No formation energy or thermal conductivity was compared.", "properties": {"density": {"bar": "met", "least_change_taken_as_resolved": "12%"}, "Young's modulus": {"bar": "missed, with an error in a change of 21% (23% among films), against a bar of 11% and 64% for predicting no change", "least_change_taken_as_resolved": "26%"}, "refractive index": {"bar": "missed, with an error in a change of 4.1% among films, against a bar of 3.5% and 19% for predicting no change", "least_change_taken_as_resolved": "7%"}, "dielectric constant κ": {"bar": "missed, with an error in a change of 37% (45% among films), against a bar of 15% and 90% for predicting no change", "least_change_taken_as_resolved": "57%"}, "Tauc gap": {"bar": "missed, with an error in a change of 23%, against a bar of 9% and 39% for predicting no change", "least_change_taken_as_resolved": "26%"}, "mean bond length": {"bar": "missed, with an error in a change of 2.7% among films, against a bar of 2% and 22% for predicting no change", "least_change_taken_as_resolved": "4%"}, "mean coordination number": {"bar": "missed, with an error in a change of 13% (15% among films), against a bar of 10% and 69% for predicting no change", "least_change_taken_as_resolved": "17%"}}}, "atoms_in_the_cell": {"Ca": 17, "N": 12, "O": 49, "Si": 25}, "density_g_per_cm3": 2.767, "youngs_modulus_gpa": 72.845, "mean_coordination": 4.69, "mean_bond_length_angstrom": 2.021, "formation_energy_ev_per_atom": -2.746, "bulk_modulus_gpa": 65.38, "shear_modulus_gpa": 27.713, "failures": [], "structure_from_the_learned_potential": {"cubic_cell_side_angstrom": 11.196, "positions_angstrom": {"Ca": [[2.047, 6.902, 6.038], [11.086, 10.127, 5.376], [1.236, 8.401, 2.136], [1.239, 3.465, 6.546], [6.877, 3.925, 7.443], [6.874, 5.048, 1.982], [3.222, 5.959, 0.796], [0.465, 9.187, 9.027], [7.681, 9.922, 0.071], [9.16, 1.326, 5.778], [4.884, 11.001, 6.99], [10.304, 6.441, 0.18], [9.866, 5.803, 7.707], [2.92, 0.758, 4.195], [7.021, 10.484, 3.421], [4.852, 7.546, 4.483], [1.356, 3.293, 10.542]], "N": [[10.499, 3.092, 5.118], [9.522, 10.187, 3.495], [8.503, 5.307, 5.532], [4.152, 9.79, 8.946], [2.321, 7.649, 8.286], [0.426, 0.728, 3.915], [8.828, 10.185, 6.601], [9.969, 1.915, 2.443], [9.518, 1.175, 8.196], [10.738, 4.093, 0.753], [9.24, 7.38, 3.806], [2.808, 10.347, 2.294]], "O": [[4.117, 4.152, 2.997], [6.926, 2.198, 3.543], [11.106, 5.762, 5.193], [0.551, 11.062, 7.291], [8.032, 3.161, 1.305], [7.972, 7.73, 7.867], [5.143, 0.883, 4.972], [10.262, 8.215, 1.52], [5.911, 0.128, 10.375], [3.677, 8.939, 6.347], [9.105, 9.909, 9.412], [6.692, 5.765, 9.059], [2.866, 2.959, 5.103], [5.134, 9.428, 3.322], [10.017, 7.847, 6.312], [7.38, 8.008, 5.47], [9.937, 4.819, 3.123], [3.197, 3.703, 0.561], [10.39, 10.91, 1.119], [6.647, 7.902, 10.13], [1.898, 5.536, 10.178], [0.255, 0.218, 9.815], [5.048, 1.68, 8.242], [7.211, 0.54, 1.547], [1.334, 1.005, 0.808], [5.624, 2.839, 1.37], [0.987, 6.028, 1.958], [7.042, 11.195, 8.176], [3.596, 5.614, 5.149], [9.598, 2.147, 10.702], [5.377, 3.632, 5.24], [6.577, 6.288, 3.757], [0.983, 3.491, 3.026], [4.787, 9.425, 0.567], [1.052, 5.405, 7.604], [0.694, 8.153, 4.52], [5.191, 7.553, 7.803], [7.221, 2.142, 6.132], [7.712, 8.848, 2.025], [1.131, 9.498, 0.001], [7.301, 2.297, 9.442], [3.463, 1.668, 2.203], [3.498, 7.727, 2.266], [3.507, 0.361, 11.012], [8.092, 5.982, 0.232], [0.819, 2.368, 8.43], [11.069, 6.982, 9.277], [9.07, 3.871, 8.506], [5.481, 5.852, 0.379]], "Si": [[4.056, 3.111, 1.728], [6.562, 7.356, 8.583], [8.941, 2.453, 9.239], [6.723, 6.305, 10.704], [8.659, 10.817, 8.179], [2.812, 0.455, 1.27], [11.146, 2.367, 3.67], [4.509, 10.396, 10.448], [9.642, 2.845, 1.013], [10.575, 7.275, 4.812], [0.166, 4.676, 2.212], [0.071, 0.956, 8.376], [3.894, 4.116, 4.649], [3.744, 8.497, 7.959], [1.393, 6.366, 8.906], [6.235, 1.11, 9.105], [7.885, 6.626, 4.599], [9.873, 4.627, 4.761], [0.478, 10.942, 0.142], [9.195, 8.686, 2.621], [6.963, 2.05, 1.891], [8.505, 8.565, 6.539], [6.11, 2.18, 4.982], [4.099, 9.24, 2.094], [10.361, 0.239, 2.704]]}}, "structure_relaxed_by_dft": {"cubic_cell_side_angstrom": 11.191, "positions_angstrom": {"Ca": [[2.044, 6.907, 6.047], [11.09, 10.108, 5.368], [1.223, 8.393, 2.13], [1.241, 3.486, 6.532], [6.877, 3.909, 7.457], [6.891, 5.039, 1.993], [3.213, 5.961, 0.791], [0.479, 9.186, 9.014], [7.696, 9.916, 0.092], [9.176, 1.302, 5.742], [4.909, 10.974, 6.973], [10.305, 6.449, 0.18], [9.862, 5.813, 7.708], [2.928, 0.725, 4.206], [7.0, 10.472, 3.443], [4.83, 7.533, 4.458], [1.364, 3.295, 10.522]], "N": [[10.496, 3.09, 5.111], [9.519, 10.18, 3.498], [8.498, 5.308, 5.534], [4.159, 9.792, 8.946], [2.325, 7.651, 8.303], [0.421, 0.728, 3.912], [8.823, 10.188, 6.595], [9.977, 1.919, 2.431], [9.518, 1.177, 8.185], [10.733, 4.098, 0.741], [9.228, 7.372, 3.803], [2.794, 10.338, 2.293]], "O": [[4.137, 4.134, 3.007], [6.926, 2.247, 3.532], [11.101, 5.755, 5.19], [0.538, 11.045, 7.279], [8.026, 3.153, 1.282], [7.978, 7.721, 7.859], [5.18, 0.871, 4.95], [10.242, 8.222, 1.516], [5.919, 0.127, 10.384], [3.667, 8.93, 6.347], [9.101, 9.908, 9.41], [6.69, 5.772, 9.07], [2.863, 2.927, 5.09], [5.118, 9.425, 3.328], [10.017, 7.85, 6.298], [7.372, 8.012, 5.468], [9.927, 4.814, 3.116], [3.184, 3.704, 0.571], [10.374, 10.904, 1.116], [6.649, 7.914, 10.134], [1.888, 5.532, 10.179], [0.263, 0.217, 9.799], [5.04, 1.668, 8.232], [7.212, 0.528, 1.572], [1.323, 1.007, 0.804], [5.612, 2.816, 1.349], [0.977, 6.04, 1.944], [7.038, 11.186, 8.173], [3.572, 5.595, 5.151], [9.6, 2.134, 10.692], [5.369, 3.622, 5.269], [6.568, 6.282, 3.759], [0.988, 3.5, 3.014], [4.781, 9.421, 0.576], [1.043, 5.417, 7.602], [0.697, 8.147, 4.501], [5.195, 7.559, 7.8], [7.249, 2.141, 6.125], [7.688, 8.843, 2.04], [1.127, 9.49, 11.188], [7.302, 2.293, 9.426], [3.45, 1.664, 2.218], [3.483, 7.722, 2.27], [3.507, 0.366, 11.015], [8.096, 5.996, 0.252], [0.824, 2.369, 8.409], [11.065, 6.994, 9.27], [9.073, 3.882, 8.513], [5.482, 5.857, 0.4]], "Si": [[4.051, 3.102, 1.733], [6.565, 7.363, 8.583], [8.943, 2.452, 9.23], [6.723, 6.315, 10.715], [8.657, 10.816, 8.172], [2.799, 0.457, 1.273], [11.15, 2.371, 3.664], [4.511, 10.394, 10.449], [9.641, 2.847, 1.002], [10.57, 7.267, 4.798], [0.161, 4.681, 2.2], [0.07, 0.958, 8.36], [3.89, 4.096, 4.655], [3.745, 8.498, 7.963], [1.393, 6.371, 8.907], [6.227, 1.106, 9.105], [7.876, 6.621, 4.606], [9.861, 4.621, 4.759], [0.466, 10.939, 0.136], [9.177, 8.681, 2.628], [6.958, 2.048, 1.885], [8.503, 8.569, 6.535], [6.127, 2.187, 4.98], [4.085, 9.236, 2.096], [10.348, 0.242, 2.705]]}}, "run_times": ["melt and quench on the learned potential PET-MAD-S 1.6 (with VASP's single points, to correct its pressure), 6 runs (94 to 106 atoms): 3,851 to 8,976 s each on 4 vCPUs (AMD EPYC, Intel Xeon).", "r²SCAN+rVV10 relaxation in VASP, 6 runs (94 to 106 atoms): 440 to 2,496 s each on 16 vCPUs (AMD EPYC).", "r²SCAN response to a field in VASP, 4 runs (96 to 106 atoms): 1,685 to 2,084 s each on 16 vCPUs (AMD EPYC).", "r²SCAN+rVV10 force constants in VASP, 4 runs (96 to 106 atoms): 563 to 932 s each on 16 vCPUs (AMD EPYC).", "r²SCAN+rVV10 elastic constants in VASP, 6 runs (94 to 106 atoms): 946 to 1,177 s each on 16 vCPUs (AMD EPYC).", "HSE06 levels in VASP, 4 runs (96 to 106 atoms): 185 to 229 s each on 16 vCPUs (AMD EPYC).", "r²SCAN optical spectrum in VASP, 4 runs (96 to 106 atoms): 679 to 924 s each on 16 vCPUs (AMD EPYC)."]}